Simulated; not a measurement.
{"formula": "MgVRh2", "space_group": "Fm-3m", "property": "plasma frequency and Fermi velocity", "method": {"name": "r²SCAN", "program": "The DFT code and BoltzTraP2 26.3.1", "known_error": "In our tests on 28 metals, its plasma frequencies missed the measured ones by 13% in the median and were mostly too high, most of all in the magnets Fe and FeSn, at 1.7 and 2.6 times the measured."}, "notes": ["BoltzTraP2 interpolated the bands from 13022 irreducible k-points. The sums over the Fermi surface are at 300 K, without spin–orbit coupling, averaged over magnetic domains. The plasma frequency is Drude's, unscreened. All electrons are taken to have one mean free path λ, which isn't calculated. Correlations that make electrons heavier are left out.", "These are the figures of the magnetic order that is given, and can change much with that order.", "The remaining notes are on the crystal's structure and ground state.", "r²SCAN can give a metal moments that are too large, or that the real one lacks, and can choose the wrong order."], "caution": "The crystal's structure or ground state is in some doubt; see the notes after the results.", "values": {"plasma_frequency_eV": 2.39, "rms_fermi_velocity_1e5_m_per_s": 2.19, "resistivity_times_mean_free_path_1e-16_ohm_m2": 22.5}, "structure": {"cell": {"a": 6.082}, "sites": [["Mg", "4a", 0, 0, 0], ["V", "4b", 0.5, 0.5, 0.5], ["Rh", "8c", 0.25, 0.25, 0.25]], "relaxed_in": "r²SCAN", "starting_structure": "a calculated one from the Materials Project"}, "ground_state": {"method": "r²SCAN", "program": "dft", "energy_above_hull_meV_per_atom": 63, "magnetic_order": "antiferromagnetic"}, "notes_on_the_results": {"notes": ["On their own k-mesh, these sums have 0.64 states per eV and atom at the Fermi level.", "The remaining notes are on the crystal's structure and ground state.", "Another structure of this formula, one from Alexandria in space group P4/mmm, lies 44 meV per atom below the crystal.", "A non-collinear magnetic order, of which none was calculated, is likely to be lower.", "In its magnetic order, a distortion strains the crystal by up to 1.5%, which is averaged out in the structure that is given."]}, "run_times": {"this_property": ["r²SCAN single point with band energies, 65 runs (16 atoms, 1,024 k-points, spin-polarised): from 42 s (bands at 357 k-points) to 3.5 min (bands at 361 k-points) on 16 vCPUs, summing to 1.8 h.", "BoltzTraP2, band interpolation and Boltzmann transport, 5 runs (16 atoms): from 8 s (30 bands, 46 irreducible k-points) to 31 s (30 bands, 1,590 irreducible k-points) on 4 vCPUs (AMD EPYC), summing to 68 s.", "BoltzTraP2, band interpolation and Boltzmann transport, 2 runs (16 atoms, 30 bands): 3.0 min (4,641 irreducible k-points) and 16 min (13,022 irreducible k-points) on 32 vCPUs (AMD EPYC).", "Together these used 38 vCPU-hours."]}}